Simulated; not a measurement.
{"formula": "HfFe2P2", "space_group": "I4/mmm", "property": "optical response and colour of a metal", "method": {"name": "r²SCAN", "program": "dft", "known_error": "In our tests on 21 metals, its reflectance near 633 nm missed the measured one by 4 percentage points in the median, but by 19 to 28 in copper, TiN and AuAl₂, and in an earlier test by 38 in VN."}, "notes": ["The spectrum is that of independent particles, without local fields or spin–orbit coupling. The free electrons' damping isn't calculated, but taken as 0.1 eV. The transitions between bands are smeared by 0.1 eV, and their lifetimes, which would smooth peaks and dips, are left out.", "A reflectance is a flat surface's at normal incidence, and the colour is that of its mirror reflection in daylight. They and ε are means over polarisations. The film is free-standing and has that mean ε, and the sunlight is AM1.5G. The sphere is far smaller than the wavelength, and a value for a range is a mean over photon energy.", "The lowest plasmon is taken as the first energy at which ε₁ rises through zero with an ε₂ under 2, or under 5 if that zero is sharp. The strongest peak of energy loss can lie far higher. Over 8 eV ε₁ often grazes zero, so the plasmon can be many eV wide, and another zero could have counted. Its energy hasn't been tested against measurement.", "The remaining notes are on the crystal's structure and ground state.", "r²SCAN puts the magnetic metals Cr, Fe and Co too low in energy beside many of their compounds, so one that has been made can seem unstable, most of all where that element is among its competing phases."], "values": {"unscreened_plasma_energy_of_free_electrons_eV": 4.26, "least_unscreened_plasma_energy_over_polarisations_eV": 3.79, "polarisation_of_plasmon_and_onset": "along c", "lowest_plasmon_eV": 22.19, "interband_onset_eV": null, "reflectance_percent": {"450 nm": 41, "550 nm": 43, "633 nm": 45, "650 nm": 46}, "permittivity_at_633_nm": {"ε1": 2.4, "ε2": 14}, "interband_ε2": {"0.5 eV": 25, "0.75 eV": 40, "1 eV": 36, "1.25 eV": 27, "1.5 eV": 18, "2 eV": 14, "3 eV": 12, "5 eV": 11}, "colour_CIELAB": {"L*": 72, "a*": -1, "b*": 2, "C*": 2}, "sunlight_absorbed_by_an_opaque_piece_percent": 48, "daylight_through_a_10_nm_film_percent": 31, "width_of_hyperbolic_range_eV": 0.0, "absorption_of_a_small_sphere_in_water_um2_per_um3": {"400 to 700 nm": 14, "700 to 1350 nm": 6.3}, "mean_interband_ε2_from_800_to_2500_nm": 31}, "structure": {"cell": {"a": 3.699, "c": 9.061}, "sites": [["Hf", "2a", 0, 0, 0], ["Fe", "4d", 0, 0.5, 0.25], ["P", "4e", 0, 0, 0.3749]], "relaxed_in": "r²SCAN", "starting_structure": "a calculated one from the Open Quantum Materials Database"}, "ground_state": {"method": "r²SCAN", "program": "dft", "energy_above_hull_meV_per_atom": 64, "magnetic_order": "none"}, "notes_on_the_results": {"notes": ["The free electrons' plasma energy is 4.26 eV (3.8 across c and 5.1 along c). The plasmon is given for light polarised along c, where the crystal conducts best. That polarisation's ε₁ first rises through zero at 1.70 eV, but with an ε₂ of 10 that is too damped to count as a plasmon. The lowest zero that is sharp, or has little loss, is the plasmon at 22.19 eV.", "Up to 8 eV, the mean ε₂ of the transitions between bands has local peaks of 41 at 0.8 eV and 13 at 7.4 eV. For light polarised along c, the ε₂ of the transitions between bands is already over 1 at 0.3 eV, the lowest energy that is looked at, so no onset is given. A clear window, in which it stays under 1 just above the plasmon, is looked for only where the plasmon lies under 5 eV.", "At 633 nm, depending on the polarisation, it reflects 48% across c and 39% along c, a contrast of 9 points.", "The absorption of a small sphere of it in water has no strong, clear peak between 0.5 and 5 eV, but rises to 37 μm² per μm³ by 5 eV. The sphere's plasmon needs ε₁ near −3.5 and a small ε₂.", "From 0.55 eV to 1.69 eV, ε₁ is negative for one polarisation and positive for another, and that is the widest of several such stretches. But to count as hyperbolic it has to be larger in size than ε₂ in both, and no such range is 0.05 eV wide. Within that stretch it comes nearest at 0.68 eV, where ε is 10 + 41i across c and −14 + 42i along c."]}, "run_times": {"this_property": ["r²SCAN single point with independent-particle optics (5 atoms, 972 k-points, 486-point k-mesh for the optics, 71 bands, k·p interpolation between the k-points): 41 s on 4 vCPUs (Intel Xeon)."]}}